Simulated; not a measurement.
{"formula": "CdVO3", "space_group": "Pnma", "property": "Bader charges", "method": {"name": "r²SCAN+U (U = 1 eV on V), with Bader's analysis of the density", "program": "our DFT code", "known_error": "In our tests on over 100 crystals, our DFT code's and VASP's mean charges of an element differed by 0.01 e in the median, and by about 0.3 e at most, in perchlorates, where our DFT code's match a calculation with all the electrons."}, "notes": ["Sites are numbered by element in the order of the structure's list, and are given only where an element's atoms differ by 0.05 e or more.", "A Bader charge is not an oxidation state: in a salt it's usually smaller, and in an alloy it also counts how the atoms share the space.", "Our own script averages the atoms' charges, and gives any maximum of the density on a bond between two like atoms of a non-metal or metalloid to those atoms.", "The remaining notes are on the crystal's structure and ground state.", "r²SCAN+U can choose the wrong magnetic order, or give one to a crystal that really has none.", "A U can give moments to a compound with one d electron that really has none, as it does the metal SrVO₃, and VO₂, whose ions really pair."], "structure": {"cell": {"a": 14.31, "b": 3.574, "c": 5.254}, "sites": [["Cd", "4c", 0.1802, 0.25, 0.127], ["V", "4c", 0.4186, 0.25, 0.0807], ["O", "4c", 0.056, 0.25, 0.4556], ["O", "4c", 0.3071, 0.25, 0.8874], ["O", "4c", 0.3889, 0.25, 0.3878]], "relaxed_in": "r²SCAN+U (U = 1 eV on V)", "starting_structure": "a measured one from the Crystallography Open Database"}, "values": {"mean_charges_e": {"Cd": 1.36, "V": 2.13, "O": -1.16}, "charges_of_unlike_sites_e": {"O1": -1.23, "O2": -1.21, "O3": -1.06}, "mean_basin_volumes_Å3": {"Cd": 15.2, "V": 7.9, "O": 14.7}}, "ground_state": {"method": "r²SCAN+U", "program": "our DFT code", "energy_above_hull_meV_per_atom": 0, "magnetic_order": "ferromagnetic"}, "run_times": {"this_property": ["Our DFT code, r²SCAN+U single point with Bader charges (20 atoms, 140 k-points, spin-polarised): 29 s on 16 vCPUs (AMD EPYC)."]}}